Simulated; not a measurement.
{"formula": "Rb2Ga2O(BO3)2", "space_group": "P2_1/c", "property": "relaxed structure and formation energy", "method": {"name": "r²SCAN", "program": "dft", "known_error": "On oxides and halides in our tests, it missed measured formation enthalpies by 0.07 eV per atom and volumes by 1% on average. Its competing phases and elements may have used any of our builds. Put on one zero, their energies agreed within 0.13 meV per atom in nine of ten, but about one magnetic run in fifty ended in another state."}, "notes": ["A learned potential took the relaxation's first steps, and DFT finished it. No distortion of lower symmetry was looked for, except any that an order of spins or orbitals brings, so the crystal may be unstable against one.", "The hull is built from a list of measured and predicted phases of these elements, in the same method. Most of those were relaxed by a learned potential and then loosely by DFT, which in a few left the potential's cell as it was.", "A label such as Rb1 counts that element's sites, in the structure's order.", "The formation energy is relative to bcc Rb, α-Ga, α-rhombohedral B and O₂ molecules.", "Our list of phases has no other structure of this formula, so none was compared.", "The gap in r²SCAN is typically 20 to 30% too narrow, by our tests."], "structure": {"cell": {"a": 8.743, "b": 7.805, "c": 11.949, "beta": 104.01}, "sites": [["Rb", "4e", 0.0316, 0.1262, 0.1261], ["Rb", "4e", 0.4414, 0.6213, 0.8472], ["Ga", "4e", 0.186, 0.5659, 0.1339], ["Ga", "4e", 0.3464, 0.1206, 0.8875], ["B", "4e", 0.1545, 0.0937, 0.4131], ["B", "4e", 0.3137, 0.6322, 0.5615], ["O", "4e", 0.0178, 0.0041, 0.3674], ["O", "4e", 0.1878, 0.7053, 0.5947], ["O", "4e", 0.2116, 0.1994, 0.3408], ["O", "4e", 0.2422, 0.0705, 0.5239], ["O", "4e", 0.2881, 0.027, 0.0122], ["O", "4e", 0.3247, 0.5352, 0.2722], ["O", "4e", 0.4549, 0.7177, 0.58]], "relaxed_in": "r²SCAN", "before_relaxation": {"source": "a measured one from the Crystallography Open Database", "space_group": "P2_1/c", "cell": {"a": 8.812, "b": 7.722, "c": 11.997, "beta": 104.25}, "sites": [["Rb", "4e", 0.0329, 0.1273, 0.1268], ["Rb", "4e", 0.4459, 0.6252, 0.8494], ["Ga", "4e", 0.1859, 0.5693, 0.1333], ["Ga", "4e", 0.3463, 0.122, 0.8855], ["B", "4e", 0.1554, 0.0915, 0.4123], ["B", "4e", 0.3166, 0.6269, 0.5612], ["O", "4e", 0.0159, 0.0083, 0.3667], ["O", "4e", 0.1909, 0.7014, 0.5951], ["O", "4e", 0.2155, 0.1924, 0.341], ["O", "4e", 0.2394, 0.0677, 0.5235], ["O", "4e", 0.2902, 0.028, 0.0097], ["O", "4e", 0.3219, 0.5322, 0.271], ["O", "4e", 0.4558, 0.7139, 0.5822]]}}, "values": {"formation_energy_eV_per_atom": -2.328, "energy_above_hull_meV_per_atom": 0, "cohesive_energy_eV_per_atom": 5.36, "band_gap_eV": 4.44, "gap_is_direct": true, "least_direct_gap_eV": 4.44, "density_g_per_cm3": 3.73, "volume_Å3_per_atom": 15.22, "magnetic_order": "none", "dimensions_of_bonding": 3, "is_polar": false, "nearest_neighbours_Å": {"B–O": 1.37, "Ga–O": 1.81, "Rb–O": 2.73}, "neighbours": {"Rb1": "9 O at 2.73 to 3.68 Å, 1 Rb at 3.53 Å and 1 Ga at 3.68 Å [1 more O at 4.02 Å]", "Rb2": "9 O at 2.85 to 3.39 Å [1 more O at 3.75 Å]", "Ga1 and Ga2": "4 O at 1.81 to 1.85 Å [GaO₄ tetrahedron, angles 105 to 115°]", "B1 and B2": "3 O at 1.37 to 1.38 Å", "O1 and O5": "1 B at 1.37 to 1.38 Å, 1 Ga at 1.84 Å (B–O–Ga 128 to 131°) and 2 Rb at 2.98 to 3.12 Å", "O2 and O7": "1 B at 1.37 to 1.38 Å, 1 Ga at 1.85 Å (B–O–Ga 122 to 127°) and 3 Rb at 2.93 to 3.35 Å", "O3": "1 B at 1.37 Å, 1 Ga at 1.83 Å (B–O–Ga 125°) and 2 Rb at 2.73 and 3.20 Å", "O4": "1 B at 1.37 Å, 1 Ga at 1.85 Å (B–O–Ga 125°) and 3 Rb (1 at 2.85, 1 at 3.39 and 1 at 3.40 Å)", "O6": "2 Ga at 1.81 Å (135° apart) and 3 Rb (1 at 2.93, 1 at 3.02 and 1 at 3.68 Å)"}, "shortest_distances_of_other_pairs_Å": {"Rb–B": 3.27, "Ga–Ga": 3.35, "Rb–Ga": 3.53}, "lowest_mixture_of_other_formulas": [{"formula": "RbBO2", "space_group": "R-3c", "share_of_atoms": 0.503, "formation_energy_eV_per_atom": -2.44, "structure_is_from": "the Materials Project"}, {"formula": "RbGa11O17", "space_group": "P6_3/mmc", "share_of_atoms": 0.406, "formation_energy_eV_per_atom": -2.09, "structure_is_by_analogy": true}, {"formula": "Rb2B4O7", "space_group": "P-1", "share_of_atoms": 0.091, "formation_energy_eV_per_atom": -2.558, "structure_is_from": "the Materials Project"}], "energy_above_that_mixture_meV_per_atom": -19}, "measured": ["Measured at 297 K: a = 8.812 Å, b = 7.722 Å, c = 11.997 Å and β = 104.25° (Smith et al., Acta Crystallographica E, 2008; COD 2217964). The relaxed volume is the same. In the measured cell, the relaxed fractional coordinates put every atom within 0.07 Å of its measured place.", "Measured: volume 15.22 Å³/atom (297 K, diffraction)."], "notes_on_the_results": {"notes": ["Through its 4 O, each Ga shares corners with 1 Ga (Ga–O–Ga 135°) and 3 B. Through its 3 O, each B shares corners with 3 Ga. That count leaves out Rb.", "The relaxed crystal is itself among the listed phases, one from the Materials Project, and the Materials Project or the COD lists a sample in its space group.", "No moments survive from a start with parallel spins.", "The band gap is direct, at Γ."]}, "run_times": {"relaxation_and_ground_state": ["The learned potential PET-MAD, first guess at the structure, which DFT may not use (52 atoms): 16 s on 4 vCPUs (Intel Xeon).", "r²SCAN single point, 2 runs (52 atoms): 15 s (12 k-points, spin-polarised) and 28 s (60 k-points) on 16 vCPUs (AMD EPYC).", "r²SCAN relaxation (52 atoms, 12 k-points, 6 steps): 19 s on 16 vCPUs (AMD EPYC).", "r²SCAN single point with band energies, 2 runs (52 atoms, 12 k-points): 13 s (bands at 5 k-points) and 38 s (bands at 59 k-points) on 16 vCPUs (AMD EPYC).", "Together these used 31 vCPU-minutes."]}}